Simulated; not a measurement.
{"subject": "AlN with Sn on 6.25% of the Al sites (3.0×10²¹ cm⁻³)", "series": ["Dopants on 6.25% of the Al sites of AlN (3.0×10²¹ cm⁻³)", "Sn on Al in AlN"], "host": {"name": "AlN", "space_group": "P6_3mc", "conventional_vectors_ang": {"a": [3.107, 0.0, 0.0], "b": [-1.554, 2.691, 0.0], "c": [0.0, 0.0, 4.979]}, "about": "Its lattice was relaxed beforehand in our DFT code, with r²SCAN.", "conduction_edge_at": "Γ", "valence_edge_at": "Γ"}, "cell": {"about": "One neutral dopant in a periodic cell with the undoped lattice, so the dopants form an ordered array, all of them substitutional, with no pairs, clusters or compensating defects. It doesn't show whether so much can be dissolved, or how much of it would be active in a real sample. In particular, one neutral dopant can't form a negative DX centre by taking another's electron.", "formula": "Al15N16Sn", "nearest_dopants_apart_ang": 6.2, "vectors_ang": [[3.107, -5.382, 0.0], [-6.214, 0.0, 0.0], [0.0, 0.0, -9.958]]}, "structure": {"method": "r²SCAN in VASP 6.6.1 (our patched build), on a k-mesh of 4×4×4, shifted off Γ, with our own optimiser. PBEsol first relaxed 6 starts with no symmetry in a cell of 72 atoms: the dopant on its site, with its neighbours moved out or in, with a bond broken in either of two ways, and shaken. r²SCAN then relaxed the lowest few there, each with the symmetry that it nearly had, and the best once more with no symmetry and a bond stretched. The lowest, and up to three others that might be lower at this concentration, were then relaxed in this cell. A form with less symmetry is taken only if it's lower by about 0.03 eV. In r²SCAN, a dopant whose valence differs from the replaced atom's began with a moment, and unless one is given lost it, or was lower without it. A hybrid's own relaxation, which wasn't run, might trap a carrier that this leaves free.", "site": "Al site, beside 4 N", "point_group": "3m", "keeps_the_site's_symmetry": true, "dopant's_move_ang": 0.08, "bonds_ang": ["N 2.081", "N 2.081", "N 2.081", "N 2.245"], "moment_bohr_magnetons": 0.88, "the_replaced_atom's_bonds_ang": ["N 1.888", "N 1.888", "N 1.888", "N 1.900"], "atoms_near_the_dopant_ang": ["Sn 0.000 0.000 0.000", "N 1.669 -0.964 -0.785", "N -1.669 -0.964 -0.785", "N 0.000 1.927 -0.785", "N 0.000 0.000 2.245", "Al 1.585 -0.915 2.497", "Al -1.585 -0.915 2.497", "Al 0.000 1.830 2.497"]}, "lattice_strain": {"method": "r²SCAN in VASP 6.6.1 (our patched build): the doped cell's stress, less the undoped cell's and corrected for the plane waves' cutoff and the forces left on its atoms, over the host's stiffness. This is the strain that would free the cell, to first order, averaged over the dopant's orientations. It includes the free carriers' own effect. The bands below are at the undoped lattice, and the gap's further change is the undoped host's under this strain, in r²SCAN.", "known_error": "Against measured lattices, for 17 dopants in Si, Ge, diamond, GaAs, GaSb and two oxides, the median error in the strain over the dopants' density was 0.25 Å³, or 9%, with every sign right, which passed our check. In those oxides, Nb's in SrTiO₃ was 1% too large, and Sn's in In₂O₃ 37% too small. It has no layered host.", "mean_linear_strain_percent": 1.19, "by_axis_percent": {"across c": 0.84, "along c": 1.89}, "linear_strain_over_the_dopants'_density_ang3": 3.96, "gap's_further_change_eV": -0.271}, "bands": {"method": "Each method is a self-consistent run in VASP 6.6.1 (our patched build) on the structure above, with a Gaussian smearing of 0.08 eV and no spin–orbit coupling. Our own script unfolds its orbitals by projecting them on the host's Bloch states. A doped cell's band edge is where most of the weight of the host's edge state has gone, so the dopant's own states may lie in the gap beyond it. Where the dopant splits degenerate states, an edge or valley is the mean of those that fold onto one k-point of the cell. Changes are from the same cell with no dopant, and an edge's own shift is against the mean potential at the cores of the host's atoms beyond the dopant's neighbours. A share on an atom is that of the weight within all the atoms' spheres. Carriers count as free where over half of their orbital (or 35%, if that gives a whole number of them) lies on the host's few states nearest the edge, or nearly all on its nearest dozen, and the edge itself holds some. Two filled orbitals that share one such state evenly count as one. The plane waves reach 430 eV, with the PAW files Al_GW, N_GW and Sn_d. Levels are from the doped cell's valence edge, and their ranges are over the k-points that were run. The dopant's own are the states with over a quarter of their weight on it, within the energies that were looked at. For these levels, an edge that isn't well defined is taken as the undoped cell's, aligned by the potential at the cores, or, in a cell with no free carriers or partly filled band, as its lowest empty level, if that is higher.", "known_error": "Which of a dopant's carriers are bound, and its own levels, weren't checked against measurements, and one dopant in a cell can't be a mixture of charge states. Mo on 6.25% of In₂O₃'s In sites has no free electrons here in HSE06, though measured Mo-doped films have 2 to 5×10²⁰ cm⁻³. In our tests on F in ZnO and Al in Si, a cutoff of 620 eV with finer grids moved the meta-GGAs' change of gap, Fermi level and mass by at most 1%. For Al in 54 atoms of Si, a finer k-mesh moved HSE06's by 3%, 1% and under 1%. The array's shape matters. For 147 dopants in two shapes of cell, scaled to one concentration, r²SCAN's change of gap differed by a median of 0.012 eV (28% of it), and for one in ten by over 0.04 eV, or more than its own size.", "HSE06, a screened hybrid": {"k_mesh": "3×3×3, through Γ", "spin": "It was started with a moment, and the array's moments are all parallel. An edge's level is the two spins' mean.", "outcome": "It gives no free carriers.", "moment_bohr_magnetons": {"cell": 1.0, "in_the_dopant's_sphere": 0.2, "in_its_neighbours'": 0.46}, "undoped_gap_eV": 5.584, "conduction_edge": {"note": "It isn't well defined, since the dopant spreads its weight over levels that lie well apart.", "split_in_the_majority_spin_between": [{"shift_eV": -2.238, "weight_percent": 40}, {"shift_eV": 0.305, "weight_percent": 47}]}, "valence_edge": {"shift_eV": -0.035, "weight_kept_percent": 88, "on_the_dopant_percent": 2.0, "minority_spin_over_majority_eV": 0.113}, "gap_between_the_cell's_filled_and_empty_bands_at_the_k_points_run_eV": 0.312, "impurity_bands_in_the_gap": [{"spin": "majority", "range_at_its_few_k_points_eV": [3.38, 4.37], "on_the_dopant_percent": 33, "on_its_neighbours_percent": 53, "can_hold_electrons": 1}, {"spin": "minority", "range_at_its_few_k_points_eV": [4.68, 5.9], "on_the_dopant_percent": 31, "on_its_neighbours_percent": 50, "can_hold_electrons": 1}], "dopant's_own_levels": [{"shell": "p", "spin": "majority", "range_at_its_few_k_points_eV": [5.66, 6.26], "on_the_dopant_percent": 32}, {"shell": "p", "spin": "minority", "range_at_its_few_k_points_eV": [6.07, 6.66], "on_the_dopant_percent": 27}], "energies_looked_at_eV": [-1.1, 9.1], "notes": ["Its k-mesh is too coarse to give a wide band's mean level or filling, and may part one such band into several entries."]}, "r²SCAN, a meta-GGA": {"k_mesh": "6×6×6, shifted off Γ", "spin": "It was started with a moment, and the array's moments are all parallel. An edge's level is the two spins' mean.", "outcome": "The dopant mixes so strongly with the host's conduction band that its electrons are neither clearly free nor clearly bound, so they are given no number, Fermi level or mass.", "moment_bohr_magnetons": {"cell": 0.94, "in_the_dopant's_sphere": 0.18, "in_its_neighbours'": 0.45}, "undoped_gap_eV": 4.882, "conduction_edge": {"note": "It isn't well defined, since the dopant spreads its weight over levels that lie well apart.", "split_in_the_majority_spin_between": [{"shift_eV": -1.775, "weight_percent": 43}, {"shift_eV": 0.335, "weight_percent": 45}]}, "valence_edge": {"shift_eV": -0.033, "weight_kept_percent": 89, "on_the_dopant_percent": 1.8, "minority_spin_over_majority_eV": 0.072}, "gap_between_the_cell's_filled_and_empty_bands_at_the_k_points_run_eV": -0.204, "conduction_band_at_the_level_that_one_electron_for_each_dopant_would_reach": {"slope_over_the_undoped_band's": 0.99, "at_each_pair_of_k_points": [1.05, 0.98, 0.96], "with_only_the_seven_nearest_put_down_to_the_array": 0.89, "with_the_array's_own_slowing": 0.61, "weight_kept_percent": 66, "on_the_dopant_percent": 35.0, "mostly_in_its_shell": "p", "on_the_replaced_atom_when_undoped_percent": 5.7}, "impurity_bands_in_the_gap": [{"spin": "majority", "mean_eV": 3.8, "range_eV": [3.14, 4.09], "filled_percent": 97, "on_the_dopant_percent": 31, "on_its_neighbours_percent": 54, "can_hold_electrons": 1}, {"spin": "minority", "mean_eV": 4.66, "range_eV": [3.89, 5.02], "filled_percent": 3, "on_the_dopant_percent": 30, "on_its_neighbours_percent": 53, "can_hold_electrons": 1}], "dopant's_own_levels": [{"shell": "p", "lies": "in the conduction band", "spin": "majority", "mean_eV": 5.44, "range_eV": [5.0, 6.08], "filled_percent": 0, "on_the_dopant_percent": 33}, {"shell": "p", "lies": "in the conduction band", "spin": "minority", "mean_eV": 5.77, "range_eV": [5.33, 6.45], "filled_percent": 0, "on_the_dopant_percent": 29}], "energies_looked_at_eV": [-1.1, 8.4], "notes": ["The cell's own gap is negative, as its filled and empty bands overlap."]}, "TASK, a meta-GGA made for band gaps": {"k_mesh": "6×6×6, shifted off Γ", "spin": "It was started with a moment, and the array's moments are all parallel. An edge's level is the two spins' mean.", "outcome": "The dopant mixes so strongly with the host's conduction band that its electrons are neither clearly free nor clearly bound, so they are given no number, Fermi level or mass.", "moment_bohr_magnetons": {"cell": 0.98, "in_the_dopant's_sphere": 0.2, "in_its_neighbours'": 0.47}, "undoped_gap_eV": 5.876, "conduction_edge": {"note": "It isn't well defined, since the dopant spreads its weight over levels that lie well apart.", "split_in_the_minority_spin_between": [{"shift_eV": -1.484, "weight_percent": 46}, {"shift_eV": 0.347, "weight_percent": 40}, {"shift_eV": 1.119, "weight_percent": 8}]}, "valence_edge": {"shift_eV": -0.025, "weight_kept_percent": 89, "on_the_dopant_percent": 1.9, "minority_spin_over_majority_eV": 0.089}, "gap_between_the_cell's_filled_and_empty_bands_at_the_k_points_run_eV": 0.039, "conduction_band_at_the_level_that_one_electron_for_each_dopant_would_reach": {"slope_over_the_undoped_band's": 0.99, "at_each_pair_of_k_points": [1.05, 0.98, 0.96], "with_only_the_seven_nearest_put_down_to_the_array": 0.87, "with_the_array's_own_slowing": 0.54, "weight_kept_percent": 61, "on_the_dopant_percent": 38.0, "mostly_in_its_shell": "p", "on_the_replaced_atom_when_undoped_percent": 5.7}, "impurity_bands_in_the_gap": [{"spin": "majority", "mean_eV": 4.09, "range_eV": [3.46, 4.38], "filled_percent": 99, "on_the_dopant_percent": 32, "on_its_neighbours_percent": 56, "can_hold_electrons": 1}, {"spin": "minority", "mean_eV": 5.15, "range_eV": [4.42, 5.49], "filled_percent": 1, "on_the_dopant_percent": 32, "on_its_neighbours_percent": 54, "can_hold_electrons": 1}], "dopant's_own_levels": [{"shell": "s", "lies": "in the gap", "spin": "majority", "mean_eV": 4.18, "range_eV": [4.02, 4.38], "filled_percent": 99, "on_the_dopant_percent": 31}, {"shell": "s", "lies": "in the gap", "spin": "minority", "mean_eV": 5.26, "range_eV": [5.06, 5.49], "filled_percent": 0, "on_the_dopant_percent": 31}, {"shell": "p", "lies": "in the conduction band", "spin": "majority", "mean_eV": 6.09, "range_eV": [5.66, 6.96], "filled_percent": 0, "on_the_dopant_percent": 37}, {"shell": "p", "lies": "in the conduction band", "spin": "minority", "mean_eV": 6.65, "range_eV": [6.14, 7.39], "filled_percent": 0, "on_the_dopant_percent": 31}], "energies_looked_at_eV": [-1.1, 9.4]}, "LAK, a meta-GGA made for gaps and bonding": {"k_mesh": "6×6×6, shifted off Γ", "spin": "It was started with a moment, and the array's moments are all parallel. An edge's level is the two spins' mean.", "outcome": "It gives no free carriers.", "moment_bohr_magnetons": {"cell": 1.0, "in_the_dopant's_sphere": 0.19, "in_its_neighbours'": 0.46}, "undoped_gap_eV": 5.365, "conduction_edge": {"note": "It isn't well defined, since the dopant spreads its weight over levels that lie well apart.", "split_in_the_majority_spin_between": [{"shift_eV": -2.109, "weight_percent": 40}, {"shift_eV": 0.296, "weight_percent": 47}]}, "valence_edge": {"shift_eV": -0.02, "weight_kept_percent": 88, "on_the_dopant_percent": 2.1, "minority_spin_over_majority_eV": 0.065}, "gap_between_the_cell's_filled_and_empty_bands_at_the_k_points_run_eV": 0.26, "conduction_band_at_the_level_that_one_electron_for_each_dopant_would_reach": {"slope_over_the_undoped_band's": 1.0, "at_each_pair_of_k_points": [1.06, 0.99, 0.96], "with_only_the_seven_nearest_put_down_to_the_array": 0.88, "with_the_array's_own_slowing": 0.56, "weight_kept_percent": 63, "on_the_dopant_percent": 36.0, "mostly_in_its_shell": "p", "on_the_replaced_atom_when_undoped_percent": 5.7}, "impurity_bands_in_the_gap": [{"spin": "majority", "mean_eV": 3.88, "range_eV": [3.28, 4.15], "filled_percent": 100, "on_the_dopant_percent": 32, "on_its_neighbours_percent": 54, "can_hold_electrons": 1}, {"spin": "minority", "mean_eV": 5.18, "range_eV": [4.41, 5.53], "filled_percent": 0, "on_the_dopant_percent": 32, "on_its_neighbours_percent": 51, "can_hold_electrons": 1}], "dopant's_own_levels": [{"shell": "s", "lies": "in the gap", "spin": "majority", "mean_eV": 3.88, "range_eV": [3.28, 4.15], "filled_percent": 100, "on_the_dopant_percent": 32}, {"shell": "s", "lies": "in the gap", "spin": "minority", "mean_eV": 5.29, "range_eV": [5.09, 5.53], "filled_percent": 0, "on_the_dopant_percent": 32}, {"shell": "p", "lies": "in the conduction band", "spin": "majority", "mean_eV": 5.69, "range_eV": [5.26, 6.24], "filled_percent": 0, "on_the_dopant_percent": 36}, {"shell": "p", "lies": "in the conduction band", "spin": "minority", "mean_eV": 6.27, "range_eV": [5.79, 6.91], "filled_percent": 0, "on_the_dopant_percent": 28}], "energies_looked_at_eV": [-1.1, 8.9]}, "agreement": "The methods that give one agree on the number of free carriers."}, "run_times": ["PBEsol relaxation of a doped cell in VASP, 6 runs (72 atoms): 149 to 256 s each on 8 vCPUs (AMD EPYC).", "r²SCAN relaxation of a doped cell in VASP, 2 runs (72 atoms): 862 to 2,079 s each on 32 vCPUs (AMD EPYC).", "r²SCAN relaxation of a doped cell in VASP (32 atoms): 702 s on 16 vCPUs (AMD EPYC).", "r²SCAN stress of the doped cell in VASP (32 atoms): 378 s on 16 vCPUs (AMD EPYC).", "r²SCAN stress of the undoped cell in VASP (32 atoms): 405 s on 8 vCPUs (AMD EPYC).", "r²SCAN bands of the doped cell in VASP (32 atoms): 274 s on 16 vCPUs (AMD EPYC).", "r²SCAN bands of the undoped cell in VASP (32 atoms): 158 s on 16 vCPUs (Intel Xeon).", "TASK bands of the doped cell in VASP (32 atoms): 431 s on 16 vCPUs (AMD EPYC).", "TASK bands of the undoped cell in VASP (32 atoms): 138 s on 16 vCPUs (Intel Xeon).", "LAK bands of the doped cell in VASP (32 atoms): 390 s on 16 vCPUs (AMD EPYC).", "LAK bands of the undoped cell in VASP (32 atoms): 217 s on 16 vCPUs (Intel Xeon).", "HSE06 bands of the doped cell in VASP (32 atoms): 2,153 s on 32 vCPUs (AMD EPYC).", "HSE06 bands of the undoped cell in VASP (32 atoms): 705 s on 32 vCPUs (AMD EPYC)."]}